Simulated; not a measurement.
{"material": "Nb(110) on BaO(110) (rock salt structure)", "family": "metal films on oxides and halides", "design": {"metal": "Nb(110)", "substrate": "BaO(110)"}, "interface": "Nb(110) on BaO(110) (rock salt structure)", "metal_structure": "bcc", "model": "A clean film on a clean face, at 0 K. It is strained to a common cell with at least six of its atoms to a layer, and never to a smaller one or a multiple of that, even where the two lattices match, so it usually meets the face at many different sites. The work of adhesion is the work to part them, or twice the metal's surface energy if that is less. The contact angle follows from it by the Young–Dupré equation.", "method": "r²SCAN+rVV10 with PAW at 450 eV, in the DFT code. The learned potential PET-MAD searched for the face's reconstruction and the film's placing, and DFT relaxed the lowest that it found, with the ceramic's lower half held and the film's outer layers rigid. There is no dipole correction. Each material's crystal and surface energy, and an insulator's band edges, were calculated once beforehand, and aren't among this design's timed runs.", "check_against_measurements": {"summary": "The work of adhesion was compared with published wetting, mostly read at second hand (Harding 1970, Ogino 1973, Li 1992, Gladkikh 2015, and others). Nearly all is of liquid drops, whose works were divided by 0.78, the median ratio of the liquids' measured tensions to the calculated surface energies. On 46 pairs, changes were 0.73 J/m² off, against 0.84 for predicting none, but changes of substrate alone were no better than predicting none, and Fe, Co and Ni on silica came out about 1 J/m² too low. So the least change is supported only for a change of metal. A single contact angle, fitted to all pairs, does better, at 0.60. Pairs that reacted in the laboratory were left out, though some are allowed here, such as Ti on MgO. The angle was not scored, and the height and the barrier are unchecked. Three pairs that were found later, on Y₂O₃ and BaTiO₃, were missed by 0.4 to 0.6 J/m², and leave those figures nearly as they are. Only 16 of the listed crystals were compared, so the rest are unchecked, as are films of Sb, Bi and compounds.", "properties": {"work of adhesion": {"bar": "missed, with an error in a change of 0.73 J/m² where at most 0.45 was allowed, and 73% of signs right where 80% were needed", "least_change_taken_as_resolved": "0.8 J/m²"}}, "failed": {"a work of adhesion's change between two substrates": "an error in a change of 0.68 J/m², against a bar of 0.45 and 0.60 for predicting no change"}}, "warnings": ["A barrier below about 1 eV may be no barrier at all, since r²SCAN's Fermi level stops near its own conduction edge, which lies up to 0.8 eV below HSE06's."], "caution": "Some of these results are doubtful; see the notes after them.", "work_of_adhesion_J_per_m2": 1.76, "work_to_part_J_per_m2": 1.76, "work_to_part_before_sides_relax_J_per_m2": 2.92, "work_to_part_by_PET_MAD_J_per_m2": 1.4, "given_back_as_sides_relax_J_per_m2": {"film": 0.59, "ceramic": 0.56}, "contact_angle_degrees": 107, "metal_surface_energy_J_per_m2": 2.48, "ceramic_surface_energy_mean_of_both_faces_J_per_m2": 1.03, "first_layer_above_highest_ceramic_atom_angstrom": 1.99, "first_layer_to_nearest_ceramic_atom": {"Nb–Ba": {"least_angstrom": 2.88, "mean_angstrom": 3.36, "film_atoms": 11, "film_atoms_near_the_least": 4, "near_means_within_angstrom": 0.35}, "Nb–O": {"least_angstrom": 1.96, "mean_angstrom": 3.01, "film_atoms": 11, "film_atoms_near_the_least": 5, "near_means_within_angstrom": 0.35}}, "in_the_top_angstrom_of_a_cell_of_the_bare_face": "1 Ba and 1 O", "area_angstrom2": 86.1, "film_principal_strains": [0.0097, 0.0097], "angle_as_laid_between_film_shortest_in_plane_bond_and_face_shortest_repeat_degrees": 10.0, "k_mesh": [5, 2, 1], "electron_barrier_with_HSE06_edges_eV": -0.0, "ceramic_HSE06_gap_on_its_mesh_eV": 3.27, "barrier_range_over_the_middle_atoms_eV": 0.92, "barrier_definition": "The bulk's HSE06 conduction edge, lined up on the electrostatic potential at the slab's middle atoms, less the slab's r²SCAN+rVV10 Fermi level. The range is the span of those atoms' line-ups. That span is between single sites of a thin, relaxed slab, and isn't the mean's error. In 173 test designs the innermost atoms alone moved the mean by at most about 0.25 eV.", "bulk_HSE06_and_r2SCAN_edges_seconds_on_16_CPUs": 16, "structure_relaxed_by_PET_MAD": {"cell_angstrom": [[0.0, 5.518, 0.0], [-15.607, 0.0, 0.0], [0.0, 0.0, 28.18]], "elements": ["Ba", "Ba", "Ba", "Ba", "O", "O", "O", "O", "Ba", "Ba", "Ba", "Ba", "O", "O", "O", "O", "Ba", "Ba", "Ba", "Ba", "O", "O", "O", "O", "Ba", "Ba", "Ba", "Ba", "O", "O", "O", "O", "Ba", "Ba", "Ba", "Ba", "O", "O", "O", "O", "Nb", "Nb", "Nb", "Nb", "Nb", "Nb", "Nb", "Nb", "Nb", "Nb", "Nb", "Nb", "Nb", "Nb", "Nb", "Nb", "Nb", "Nb", "Nb", "Nb", "Nb", "Nb", "Nb", "Nb", "Nb", "Nb", "Nb", "Nb", "Nb", "Nb", "Nb", "Nb", "Nb", "Nb", "Nb", "Nb", "Nb", "Nb", "Nb", "Nb", "Nb", "Nb", "Nb", "Nb"], "positions_angstrom": [[-9.756, 2.82, 5.5], [-5.854, 2.82, 5.5], [-1.952, 2.82, 5.5], [-13.657, 2.82, 5.5], [-9.756, 5.201, 5.7], [-5.854, 5.201, 5.7], [-1.952, 5.201, 5.7], [-13.657, 5.201, 5.7], [-11.706, 0.008, 7.325], [-7.805, 0.008, 7.325], [-3.903, 0.008, 7.325], [-0.001, 0.008, 7.325], [-11.707, 2.745, 7.235], [-7.805, 2.745, 7.235], [-3.903, 2.745, 7.235], [-0.002, 2.745, 7.235], [-9.754, 2.759, 9.32], [-5.852, 2.759, 9.32], [-1.951, 2.759, 9.32], [-13.656, 2.759, 9.32], [-9.754, 0.0, 9.32], [-5.852, 0.0, 9.32], [-1.951, 0.0, 9.32], [-13.656, 0.0, 9.32], [-11.698, -0.132, 11.268], [-7.79, 0.006, 11.213], [-3.918, 0.151, 11.264], [-0.008, 0.015, 11.201], [-11.655, 2.645, 11.243], [-7.823, 2.756, 11.231], [-3.926, 2.883, 11.202], [-0.0, 2.738, 11.2], [-9.719, 2.623, 13.115], [-5.855, 2.897, 13.015], [-1.944, 3.165, 12.961], [-13.661, 2.397, 12.978], [-9.6, 5.362, 13.685], [-5.761, 5.666, 13.321], [-2.16, 6.02, 13.266], [-13.734, 5.078, 13.222], [-18.005, 6.169, 15.218], [-16.487, 3.921, 15.897], [-15.234, 7.065, 15.886], [-20.936, 5.76, 15.247], [-19.427, 3.264, 15.888], [-23.811, 5.5, 15.4], [-22.322, 2.915, 15.93], [-26.453, 5.192, 15.425], [-25.093, 8.074, 16.025], [-29.326, 4.881, 15.206], [-27.938, 7.716, 15.91], [-17.344, 7.952, 18.017], [-15.897, 5.505, 17.99], [-14.448, 3.056, 18.03], [-20.159, 7.403, 17.977], [-18.746, 4.916, 17.96], [-22.98, 6.951, 17.999], [-21.554, 4.435, 17.978], [-25.833, 6.54, 18.004], [-24.397, 4.051, 18.012], [-28.654, 6.088, 17.983], [-27.247, 3.6, 18.011], [-18.023, 6.506, 20.35], [-16.604, 3.998, 20.35], [-15.186, 7.008, 20.35], [-20.861, 6.005, 20.35], [-19.442, 3.496, 20.35], [-23.698, 5.503, 20.35], [-22.279, 2.995, 20.35], [-26.536, 5.001, 20.35], [-25.117, 8.011, 20.35], [-29.373, 4.5, 20.35], [-27.954, 7.51, 20.35], [-17.314, 8.011, 22.68], [-15.895, 5.503, 22.68], [-14.476, 2.995, 22.68], [-20.151, 7.51, 22.68], [-18.732, 5.001, 22.68], [-22.989, 7.008, 22.68], [-21.57, 4.5, 22.68], [-25.826, 6.506, 22.68], [-24.408, 3.998, 22.68], [-28.664, 6.005, 22.68], [-27.245, 3.497, 22.68]]}, "structure_relaxed_by_DFT": {"cell_angstrom": [[0.0, 5.518, 0.0], [-15.607, 0.0, 0.0], [0.0, 0.0, 28.18]], "elements": ["Ba", "Ba", "Ba", "Ba", "O", "O", "O", "O", "Ba", "Ba", "Ba", "Ba", "O", "O", "O", "O", "Ba", "Ba", "Ba", "Ba", "O", "O", "O", "O", "Ba", "Ba", "Ba", "Ba", "O", "O", "O", "O", "Ba", "Ba", "Ba", "Ba", "O", "O", "O", "O", "Nb", "Nb", "Nb", "Nb", "Nb", "Nb", "Nb", "Nb", "Nb", "Nb", "Nb", "Nb", "Nb", "Nb", "Nb", "Nb", "Nb", "Nb", "Nb", "Nb", "Nb", "Nb", "Nb", "Nb", "Nb", "Nb", "Nb", "Nb", "Nb", "Nb", "Nb", "Nb", "Nb", "Nb", "Nb", "Nb", "Nb", "Nb", "Nb", "Nb", "Nb", "Nb", "Nb", "Nb"], "positions_angstrom": [[-9.756, 2.82, 5.5], [-5.854, 2.82, 5.5], [-1.952, 2.82, 5.5], [-13.657, 2.82, 5.5], [-9.756, 5.201, 5.7], [-5.854, 5.201, 5.7], [-1.952, 5.201, 5.7], [-13.657, 5.201, 5.7], [-11.706, 0.008, 7.325], [-7.805, 0.008, 7.325], [-3.903, 0.008, 7.325], [-0.001, 0.008, 7.325], [-11.707, 2.745, 7.235], [-7.805, 2.745, 7.235], [-3.903, 2.745, 7.235], [-0.002, 2.745, 7.235], [-9.754, 2.759, 9.32], [-5.852, 2.759, 9.32], [-1.951, 2.759, 9.32], [-13.656, 2.759, 9.32], [-9.754, 0.0, 9.32], [-5.852, 0.0, 9.32], [-1.951, 0.0, 9.32], [-13.656, 0.0, 9.32], [-11.679, -0.128, 11.332], [-7.8, 0.0, 11.263], [-3.916, 0.142, 11.242], [-0.01, -0.003, 11.196], [-11.655, 2.716, 11.187], [-7.821, 2.754, 11.169], [-3.902, 2.862, 11.144], [-0.008, 2.726, 11.13], [-9.724, 2.631, 13.082], [-5.824, 2.903, 12.968], [-1.951, 3.194, 12.923], [-13.674, 2.362, 12.91], [-9.538, 5.361, 13.606], [-5.724, 5.686, 13.265], [-2.151, 6.054, 13.256], [-13.753, 5.015, 13.198], [-18.007, 6.197, 15.193], [-16.575, 3.887, 15.874], [-15.171, 7.078, 15.849], [-20.952, 5.77, 15.212], [-19.47, 3.252, 15.809], [-23.818, 5.462, 15.358], [-22.323, 2.887, 15.847], [-26.443, 5.209, 15.424], [-25.088, 8.078, 15.952], [-29.32, 4.845, 15.173], [-27.936, 7.724, 15.825], [-17.348, 7.937, 17.942], [-15.901, 5.498, 17.921], [-14.458, 3.052, 17.944], [-20.153, 7.408, 17.89], [-18.784, 4.917, 17.88], [-22.977, 6.95, 17.915], [-21.568, 4.436, 17.897], [-25.828, 6.525, 17.918], [-24.396, 4.048, 17.926], [-28.636, 6.065, 17.898], [-27.244, 3.588, 17.909], [-18.025, 6.501, 20.212], [-16.606, 3.993, 20.212], [-15.187, 7.002, 20.212], [-20.862, 5.999, 20.212], [-19.444, 3.491, 20.212], [-23.7, 5.498, 20.212], [-22.281, 2.989, 20.212], [-26.538, 4.996, 20.212], [-25.119, 8.006, 20.212], [-29.375, 4.494, 20.212], [-27.956, 7.504, 20.212], [-17.316, 8.006, 22.543], [-15.897, 5.498, 22.543], [-14.478, 2.99, 22.543], [-20.153, 7.504, 22.543], [-18.734, 4.996, 22.543], [-22.991, 7.002, 22.543], [-21.572, 4.494, 22.543], [-25.828, 6.501, 22.543], [-24.409, 3.993, 22.543], [-28.666, 5.999, 22.543], [-27.247, 3.491, 22.543]]}, "notes_on_the_results": {"known_limit": "The size of a negative barrier is unsure. Such a value says only that this method finds no barrier, with r²SCAN+rVV10's Fermi level above even HSE06's bulk conduction edge. Electrons can then enter the ceramic and bend its bands over 1 to 3 nm, so the value depends on the depth at which it's read, which here is the middle of a thin slab. On TiO₂ and titanates, and less so on NaTaO₃ and WO₃, a negative value may come more from the line-up than from bending, as it depends on which atoms place the edge. Which atoms place the edge correctly wasn't established.", "warnings": ["The ceramic's top, from which the height is taken, is at its highest O, and 0.47 Å above the bare face's. Of the atoms in its outer 1 Å, 4 of 4 O have risen by 0.26 to 0.68 Å and 3 of 4 Ba have sunk by 0.17 to 0.23 Å. The rest have kept their heights within 0.1 Å."]}, "run_times": ["search of a film's placings with PET-MAD (84 atoms): 47 s on 16 vCPUs (AMD EPYC).", "r²SCAN+rVV10 relaxation of a slab, 5 runs (40 to 84 atoms): 30 to 609 s each on 16 vCPUs (AMD EPYC, Intel Xeon).", "r²SCAN+rVV10 levels of a slab (84 atoms): 62 s on 16 vCPUs (AMD EPYC)."]}